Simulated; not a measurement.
{"formula": "C3H9In", "space_group": "R-3", "property": "effective masses", "method": {"name": "r²SCAN+rVV10 without spin–orbit coupling or phonons, as the bare bands' conductivity masses, averaged over each edge's carriers at 300 K", "program": "The DFT code and BoltzTraP2 26.3.1"}, "notes": ["A carrier's mass is the harmonic mean over directions.", "The distance to the next band is the least at one k-point, among the states within 0.1 eV of the edge.", "Coordinates of k are in the reciprocal axes of the conventional cell.", "The remaining notes are on the crystal's structure and ground state.", "In a crystal of molecules, the gap in r²SCAN+rVV10 was typically 35 to 45% narrower than by G₀W₀ in our tests."], "caution": "Some of these results are doubtful; see the notes after them.", "values": {"electron_mass_mₑ": 0.74, "electron_masses_by_direction_mₑ": {"in the ab plane": 0.83, "along c": 0.62}, "electron_density_of_states_mass_mₑ": 0.73, "effective_density_of_conduction_states_at_300_K_per_cm3": 1.6e+19, "conduction_bottom_at": "Γ", "distance_to_the_next_conduction_band_eV": 0.65, "hole_mass_mₑ": 8.3, "hole_masses_by_direction_mₑ": {"in the ab plane": 5.9, "along c": 48}, "hole_density_of_states_mass_mₑ": 13, "effective_density_of_valence_states_at_300_K_per_cm3": 1.2e+21, "valence_top_at": "near k = (0.85, −0.54, 0.34)", "distance_to_the_next_valence_band_eV": 0.0}, "structure": {"cell": {"a": 21.79, "c": 6.295}, "sites": [["In", "18f", 0.0279, 0.2231, 0.1689], ["C", "18f", 0.008, 0.4149, 0.6716], ["C", "18f", 0.0598, 0.2134, 0.4881], ["C", "18f", 0.0604, 0.8651, 0.9996], ["H", "18f", -0.0007, 0.55, 0.4355], ["H", "18f", 0.0082, 0.3724, 0.5801], ["H", "18f", 0.0177, 0.2019, 0.6024], ["H", "18f", 0.0344, 0.607, 0.2102], ["H", "18f", 0.0418, 0.8959, 0.0871], ["H", "18f", 0.0706, 0.5109, 0.2014], ["H", "18f", 0.0721, 0.1707, 0.4944], ["H", "18f", 0.0818, 0.8415, 0.1089], ["H", "18f", 0.099, 0.8973, 0.8786]], "relaxed_in": "r²SCAN+rVV10", "starting_structure": "a measured one from the Crystallography Open Database"}, "ground_state": {"method": "r²SCAN+rVV10", "program": "dft", "energy_above_hull_meV_per_atom": 160, "magnetic_order": "none"}, "notes_on_the_results": {"notes": ["The remaining notes are on the crystal's structure and ground state.", "Its volume ends 6% smaller than in the measured structure from which it began. The calculation leaves out thermal and zero-point expansion."], "on_the_method": {"known_error": "We have no test on crystals of molecules or on bands as narrow as its holes', whose masses depend strongly on the functional, and whose real carriers often hop as small polarons."}}, "run_times": {"this_property": ["r²SCAN+rVV10 single point with band energies, 7 runs (78 atoms, 16 k-points): from 7 s (bands at 1 k-point) to 2.2 min (bands at 253 k-points) on 16 vCPUs, summing to 5.0 min.", "BoltzTraP2, band interpolation and Boltzmann transport (78 atoms, 14 bands, 357 irreducible k-points): 7 s on 4 vCPUs (AMD EPYC).", "Together these used 80 vCPU-minutes."]}}